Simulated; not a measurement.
{"formula": "CaV4O10", "space_group": "Pmm2", "property": "electric field gradients and quadrupole couplings", "method": {"name": "r²SCAN+U (U = 1 eV on V)", "program": "dft", "known_error": "In our tests on 74 crystals, none a known magnet or with a U, 83 quadrupole couplings lay typically 10% from the measured ones, but small ones can be far off, and in four salts with nearly degenerate d orbitals Fe's Mössbauer splittings were mostly 1.6 to 3 times too large."}, "notes": ["The gradients are for atoms at rest. Vzz is the tensor's principal value of largest size. A coupling is the size of eQVzz/h, for the isotope's tabulated quadrupole moment Q (Stone, IAEA, INDC(NDS)-0833, 2021). A site's number counts its element's sites in the structure's order.", "The gradients are those of the magnetic state, whose order, uneven filling of the orbitals or slight distortion can give a site a gradient or an asymmetry that the structure's symmetry forbids. Where it makes a site's atoms differ, the largest is given. An NQR line leaves out the hyperfine field of that order, which would split it.", "The remaining notes are on the crystal's structure and ground state.", "r²SCAN+U can choose the wrong magnetic order, or give one to a crystal that really has none.", "A U can give moments to a compound with one d electron that really has none, as it does the metal SrVO₃, and VO₂, whose ions really pair."], "caution": "Some of these results are doubtful; see the notes after them.", "structure": {"cell": {"a": 3.578, "b": 11.289, "c": 4.816}, "sites": [["Ca", "1a", 0, 0, 0], ["V", "2g", 0, 0.3492, 0.2222], ["V", "2h", 0.5, 0.1552, 0.462], ["O", "1b", 0, 0.5, 0.3279], ["O", "1c", 0.5, 0, 0.3097], ["O", "2g", 0, 0.1768, 0.3204], ["O", "2g", 0, 0.3504, 0.8956], ["O", "2h", 0.5, 0.1274, 0.7976], ["O", "2h", 0.5, 0.3217, 0.3344]], "relaxed_in": "r²SCAN+U (U = 1 eV on V)", "starting_structure": "a calculated one from the Alexandria database"}, "values": {"sites": {"Ca": {"Vzz_1e21_V_per_m2": -3.17, "asymmetry": 0.03, "isotope": "43Ca", "quadrupole_coupling_size_MHz": 3.13, "highest_NQR_line_MHz": 0.67}, "V1": {"Vzz_1e21_V_per_m2": -1.93, "asymmetry": 0.43, "Vzz_axis": "at 58° to its shortest bond (to O)", "isotope": "51V", "quadrupole_coupling_size_MHz": 2.43, "highest_NQR_line_MHz": 0.51}, "V2": {"Vzz_1e21_V_per_m2": 8.56, "asymmetry": 0.08, "Vzz_axis": "along c (towards a neighbouring O)", "isotope": "51V", "quadrupole_coupling_size_MHz": 10.8, "highest_NQR_line_MHz": 2.31}, "O1": {"Vzz_1e21_V_per_m2": -5.44, "asymmetry": 0.27, "isotope": "17O", "quadrupole_coupling_size_MHz": 3.37, "highest_NQR_line_MHz": 0.996}, "O2": {"Vzz_1e21_V_per_m2": 5.27, "asymmetry": 0.94, "isotope": "17O", "quadrupole_coupling_size_MHz": 3.26, "highest_NQR_line_MHz": 0.871}, "O3": {"Vzz_1e21_V_per_m2": -2.94, "asymmetry": 0.62, "isotope": "17O", "quadrupole_coupling_size_MHz": 1.82, "highest_NQR_line_MHz": 0.512}, "O4": {"Vzz_1e21_V_per_m2": -1.0, "asymmetry": 0.89, "isotope": "17O", "quadrupole_coupling_size_MHz": 0.62, "highest_NQR_line_MHz": 0.167}, "O5": {"Vzz_1e21_V_per_m2": -1.15, "asymmetry": 0.6, "isotope": "17O", "quadrupole_coupling_size_MHz": 0.713, "highest_NQR_line_MHz": 0.202}, "O6": {"Vzz_1e21_V_per_m2": 4.37, "asymmetry": 0.83, "isotope": "17O", "quadrupole_coupling_size_MHz": 2.7, "highest_NQR_line_MHz": 0.736}}}, "ground_state": {"method": "r²SCAN+U", "program": "dft", "energy_above_hull_meV_per_atom": 37, "magnetic_order": "antiferromagnetic"}, "notes_on_the_results": {"notes": ["By Löwdin's projections, V1's d orbitals hold 3.18 electrons, and dxy + dx²−y² − (dxz + dyz)/2 − dz² is −0.01, with z along the axis of Vzz; V2's d orbitals hold 3.25 electrons, and dxy + dx²−y² − (dxz + dyz)/2 − dz² is +0.41, with z along the axis of Vzz. These counts move charge from anions to cations, so they compare only between sites with like neighbours, and to about 0.03 electron. A positive imbalance makes Vzz more positive, but uneven p orbitals, which aren't counted, often outweigh it.", "Where the asymmetry is near 1, Vzz's sign and axis say little.", "The remaining notes are on the crystal's structure and ground state.", "Learned potentials relaxed some other structures of this formula and put them higher, and DFT didn't calculate them, so one may still be lower.", "The electrons with a U may settle in several states, and this is the lowest that a search found in this cell."]}, "run_times": {"this_property": ["r²SCAN+U single point with electric field gradients (30 atoms, 256 k-points, spin-polarised): 2.0 min on 16 vCPUs (AMD EPYC).", "r²SCAN+U single point (30 atoms, 256 k-points, spin-polarised): 1.9 min on 16 vCPUs (AMD EPYC).", "Together these used 63 vCPU-minutes."]}}